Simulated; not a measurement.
{"formula": "La3BeAlS7", "space_group": "P6_3", "property": "point defect", "of": {"defect": "Pr on La's site"}, "method": {"name": "HSE06 supercell at one k-point, with the atoms held where r²SCAN left them after a search in PBEsol, and corrected for its size, with the 4f electrons of Pr held in the core, as many as Pr³⁺ has", "program": "VASP 6.6.1, with our DFT code for the band gap and the permittivities, and pydefect 0.10.1 for the correction", "known_error": "This sort of defect wasn't checked systematically, but donors' levels deeper than 0.1 eV were 0.3 eV from measured ones on average, and anion vacancies' 0.5 eV; any level at which the 4f shell of Pr gains or loses an electron is missing, and so is any charge that needs one; it binds localised holes less deeply than our study in r²SCAN, by up to 2 eV in the widest gaps."}, "notes": ["Charges from +2 to −2 were calculated, in a supercell of 48 atoms whose images lie 10.2 Å apart. There, at one mean-value k-point, away from Γ, VASP relaxed 17 defect structures with PBEsol, and then, with r²SCAN, the best at each charge that the defect held. A relaxation stops, often at its first step in the second functional, once it is predicted to gain under 4 meV more in the first or 8 meV in the second, and that gain is counted. One that runs out of steps may have up to 50 meV left. The size correction (after Kumagai and Oba) uses a static permittivity of 16.6 to 19.7 by axis.", "An electron that might trap itself beside it wasn't sought. This Pr has no valence electron left to give once the defect's charge is 0, so at +2 the further holes are on the host's atoms. Only the nearest neighbours are listed, so longer bonds may be left out.", "The remaining notes are on the crystal's structure and ground state.", "The gap in r²SCAN is typically 20 to 30% too narrow, by our tests."], "caution": "Some of these results are doubtful; see the notes after them.", "values": {"host_band_gap_eV": 3.01, "stable_charges": [2, 0], "transition_levels": [{"charges": "+2/0", "above_valence_band_eV": 0.03, "below_conduction_band_eV": 2.97}]}, "structure": {"cell": {"a": 10.198, "c": 5.989}, "sites": [["La", "6c", 0.1411, 0.3916, 0], ["Be", "2b", "1/3", "2/3", 0.4126], ["Al", "2a", 0, 0, 0.2956], ["S", "2b", "1/3", "2/3", 0.7633], ["S", "6c", 0.0785, 0.2153, 0.5527], ["S", "6c", 0.1125, 0.5925, 0.2845]], "relaxed_in": "r²SCAN", "starting_structure": "a calculated one from the Materials Project"}, "ground_state": {"method": "r²SCAN", "program": "our DFT code", "energy_above_hull_meV_per_atom": 66, "magnetic_order": "none"}, "notes_on_the_results": {"notes": ["VASP then ran HSE06 on three of the defect's structures and on the perfect cell, with the atoms held. Those are the states that were stable in r²SCAN or might become so, and the hybrid hasn't tested any other charge. The valence-band top is the perfect cell's highest level, moved by r²SCAN's step from its k-point to the true top, and the gap of 3.0 eV is HSE06's by our DFT code.", "As the Fermi level rises through the gap, the defect's charge goes from +2 to 0. (+2/0) lies 0.03 eV above the valence-band top and 2.97 eV below the conduction-band bottom. It takes more than one electron at once (negative U), and there the charge +1 lies 0.24 eV higher. No negative state was found to be stable in the gap.", "Counting from the valence-band top, the study from r²SCAN's energies, in the same gap, has (+1/0) at 0.01 eV. That study's energy at a charge of +1 isn't plain r²SCAN's, whose self-interaction tends to spread a carrier. The trapped hole's energy is taken from its orbital, as calculated in the same structure without that carrier.", "At a charge of 0, it has 7 S at 2.78 to 3.10 Å, where La had 7 S at 2.79 to 3.11 Å. At a charge of +2, it has 7 S at 2.73 to 3.14 Å, where La had 7 S at 2.79 to 3.11 Å, and lies 0.4 Å off the site, and one S atom has moved 1.1 Å off its site, and two S have formed a bond of 2.12 Å.", "The 4f electrons of Pr are held in the core, so any band edge, level or trapping that they would bring is left out. Much of the conduction-band bottom lies on La, whose 4f levels r²SCAN misplaces, so the defect's levels are less sure than usual. That near the valence-band top, and at so high a charge, (+2/0) may not lie in the gap at all, given the error of the correction for the cell's size.", "HSE06 often makes so wide a gap too narrow, by a few tenths of an eV or, in the widest, by over 2 eV, so levels may lie further from one edge or both than is given, and one just inside the true gap may be missed.", "The remaining notes are on the crystal's structure and ground state.", "The crystal lies 66 meV per atom above another structure of this formula, one from the Materials Project in space group P6_3 too but with its atoms arranged differently."]}, "run_times": {"this_property": ["Our DFT code, r²SCAN single point (24 atoms, 36 k-points): 31 s on 4 vCPUs (Intel Xeon).", "Our DFT code, HSE06 single point with band energies (24 atoms, 36 k-points, bands at 2 k-points): 1.7 min on 32 vCPUs (AMD EPYC).", "Our DFT code, r²SCAN single point with band energies (24 atoms, 45 k-points, bands at 4 k-points): 39 s on 4 vCPUs (Intel Xeon).", "Our DFT code, r²SCAN DFPT Γ-point phonons, permittivity and Born charges with their ground state (24 atoms, 45 k-points, further k-points of its own for the field's response): 2.8 min on 16 vCPUs (Intel Xeon).", "pydefect, finite-size charge corrections, 23 runs: 2 to 3 s each on 4 vCPUs, summing to 48 s.", "Its runs, timed or not, include those on the perfect crystal, and the semilocal search for the defect's structures."]}}